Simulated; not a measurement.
{"formula": "Rb2Cu2PdBr6", "space_group": "C2/m", "property": "effective masses", "method": {"name": "r²SCAN+rVV10 without spin–orbit coupling or phonons, as the bare bands' conductivity masses, averaged over each edge's carriers at 300 K", "program": "The DFT code and BoltzTraP2 26.3.1"}, "notes": ["A carrier's mass is the harmonic mean over directions.", "The distance to the next band is the least at one k-point, among the states within 0.1 eV of the edge.", "Values are capped at 50 mₑ. A heavier mass is only rough, and the interpolation's noise can make it far too light.", "Coordinates of k are in the reciprocal axes of the conventional cell.", "The remaining notes are on the crystal's structure and ground state.", "r²SCAN binds monovalent Cu in halides too weakly against divalent Cu and the metal, by 0.3 to 0.5 eV for each Cu atom in our tests against measurement. So it makes the real CuCl, CuBr and CuI unstable, and halides with less Cu too stable.", "r²SCAN+rVV10 puts Cu's and Ag's filled d levels too high, so such a compound's gap is typically 1 to 2 eV too narrow, and can close."], "caution": "Some of these results are doubtful; see the notes after them.", "values": {"electron_mass_mₑ": 2.3, "electron_masses_by_direction_mₑ": {"along b": 1.0, "along c": 3.2, "normal to the bc plane": "over 50"}, "electron_density_of_states_mass_mₑ": 4.7, "effective_density_of_conduction_states_at_300_K_per_cm3": 2.5e+20, "conduction_bottom_at": "zone-boundary point k = (0.5, 0.5, −0.5)", "distance_to_the_next_conduction_band_eV": 2.92, "hole_mass_mₑ": 3.9, "hole_masses_by_direction_mₑ": {"along b": 2.7, "at 10° from a": 3.0, "at 10° from the normal to the ab plane": 15}, "hole_density_of_states_mass_mₑ": 4.8, "effective_density_of_valence_states_at_300_K_per_cm3": 2.6e+20, "valence_top_at": "zone-boundary point k = (0, 0, 0.5)", "distance_to_the_next_valence_band_eV": 0.03}, "structure": {"cell": {"a": 14.346, "b": 7.2, "c": 6.079, "beta": 97.58}, "sites": [["Rb", "4i", 0.1993, 0, 0.7225], ["Cu", "4i", 0.4776, 0, 0.2737], ["Pd", "2a", 0, 0, 0], ["Br", "4i", 0.3144, 0, 0.2509], ["Br", "8j", 0.0758, 0.2375, 0.254]], "relaxed_in": "r²SCAN+rVV10", "starting_structure": "a calculated one from the Alexandria database"}, "ground_state": {"method": "r²SCAN+rVV10", "program": "dft", "energy_above_hull_meV_per_atom": 16, "magnetic_order": "none"}, "notes_on_the_results": {"notes": ["Electrons, whose edge lies at the zone-boundary point k = (0.5, 0.5, −0.5): 1.04 mₑ along b, 3.18 along c and 210 normal to the bc plane, with a harmonic mean of 2.34. Their density-of-states mass, with all bands and valleys, is 4.69 mₑ. At the edge's own wavevector, the next band lies 3.62 eV higher. Among the states within 0.1 eV of the edge, that vertical distance falls to about 2.92 eV.", "The gap of these bands, 0.66 eV, is well under HSE06's with spin–orbit coupling, 1.66, so their edges may be other states than the real ones, or have other shapes."], "on_the_method": {"known_error": "We have no test on bands as narrow as its holes', whose masses depend strongly on the functional, and whose real carriers often hop as small polarons."}}, "run_times": {"this_property": ["r²SCAN+rVV10 single point with band energies, 5 runs (11 atoms, 80 k-points): from 14 s (bands at 266 k-points) to 30 s (bands at 320 k-points) on 16 vCPUs (Intel Xeon), summing to 2.0 min.", "r²SCAN+rVV10 single point with band energies (11 atoms, 80 k-points, bands at 1 k-point): 17 s on 4 vCPUs (Intel Xeon).", "BoltzTraP2, band interpolation and Boltzmann transport (11 atoms, 6 bands, 579 irreducible k-points): 5 s on 4 vCPUs (AMD EPYC).", "Together these used 33 vCPU-minutes."]}}